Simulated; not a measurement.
{"formula": "CoRh6Ga5", "space_group": "Immm", "property": "plasma frequency and Fermi velocity", "method": {"name": "r²SCAN", "program": "The DFT code and BoltzTraP2 26.3.1", "known_error": "In our tests on 28 metals, its plasma frequencies missed the measured ones by 13% in the median and were mostly too high, most of all in the magnets Fe and FeSn, at 1.7 and 2.6 times the measured."}, "notes": ["BoltzTraP2 interpolated the bands from 1513 irreducible k-points. The sums over the Fermi surface are at 300 K, without spin–orbit coupling. The plasma frequency is Drude's, unscreened. All electrons are taken to have one mean free path λ, which isn't calculated. Correlations that make electrons heavier are left out.", "These are the figures of the magnetic order that is given, and can change much with that order.", "The remaining notes are on the crystal's structure and ground state.", "r²SCAN can give a metal moments that are too large, or that the real one lacks, and can choose the wrong order."], "caution": "The crystal's structure or ground state is in some doubt; see the notes after the results.", "structure": {"cell": {"a": 4.227, "b": 5.989, "c": 12.694}, "sites": [["Co", "2a", 0, 0, 0], ["Rh", "4h", 0, 0.2437, 0.5], ["Rh", "8l", 0, 0.2528, 0.1688], ["Ga", "2d", 0.5, 0, 0.5], ["Ga", "4i", 0, 0, 0.332], ["Ga", "4j", 0.5, 0, 0.1593]], "relaxed_in": "r²SCAN", "starting_structure": "a calculated one from the Alexandria database"}, "values": {"plasma_frequency_eV": 3.7, "rms_fermi_velocity_1e5_m_per_s": 6.19, "resistivity_times_mean_free_path_1e-16_ohm_m2": 24.8, "lowest_plasma_frequency_eV": 3.55, "highest_plasma_frequency_eV": 3.96, "resistivity_times_mean_free_path_along_best_axis_1e-16_ohm_m2": 21.7, "resistivity_times_mean_free_path_along_worst_axis_1e-16_ohm_m2": 27.1, "spin_polarisation_of_current_percent": 46}, "ground_state": {"method": "r²SCAN", "program": "dft", "energy_above_hull_meV_per_atom": 0, "magnetic_order": "ferromagnetic", "kind_of_order_is_decided_in_this_method": false}, "notes_on_the_results": {"notes": ["The plasma frequency is 3.96 eV along a, 3.58 along b and 3.55 along c, with a root mean square of 3.70.", "The resistivity times λ is 21.7 × 10⁻¹⁶ Ω m² along a, 26.3 along b and 27.1 along c, with a harmonic mean of 24.8.", "The mean plasma frequency is 3.16 eV for the majority spin and 1.92 eV for the minority spin, which add in squares. In these sums the two spins have 0.08 and 0.10 states per eV and atom, with root-mean-square velocities of 7.92 and 4.32 × 10⁵ m/s. With one relaxation time, the current's spin polarisation is 46%, in favour of the majority spin.", "The remaining notes are on the crystal's structure and ground state.", "The magnetic order is undecided, since the states that were compared may fill their orbitals differently."]}, "run_times": {"this_property": ["r²SCAN single point with band energies, 10 runs (12 atoms, 540 k-points, spin-polarised): from 28 s (bands at 93 k-points) to 60 s (bands at 320 k-points) on 16 vCPUs (AMD EPYC), summing to 7.0 min.", "BoltzTraP2, band interpolation and Boltzmann transport, 4 runs (12 atoms, 11 bands): from 11 s (93 irreducible k-points) to 23 s (1,513 irreducible k-points) on 4 vCPUs (AMD EPYC), summing to 59 s.", "Together these used 1.9 vCPU-hours."]}}